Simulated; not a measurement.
{"material": "amorphous Sb₅₂Ge₁₄S₂₅Te₉", "family": "selector and phase-change alloys", "design": {"base": "Sb", "second": "S", "second_percent": 25, "third": "Ge", "third_percent": 14, "fourth": "Te", "fourth_percent": 9}, "nominal_atomic_percent": {"Ge": 14.0, "S": 25.0, "Sb": 52.0, "Te": 9.0}, "method": "One cell of this glass, which learned potentials quenched from the melt and DFT then relaxed. One cell's values scatter about the glass's. The melts were cooled under a load, which was chosen to bring six trial glasses near their measured densities. So fast a quench leaves more disorder than a real glass has, and the composition may really crystallise or unmix. VASP then calculated the cells in r²SCAN+rVV10 at one k-point, without spin. A cell counts as relaxed if no force is over 0.15 eV/Å. A learned potential proposes how the ions follow a strain or a field, and directions in which it slides are pinned. That can leave one cell's modulus a fifth too high. The moduli are Voigt's averages, an upper bound. Neighbours are counted within 0.4 Å of the sum of their covalent radii but not across four-membered rings, and their means are over the atoms. The mean bond length averages each kind of bond's median. The formation energy is from the elements' crystals and molecules, whose runs had their own cutoff and k-meshes, with no correction. The electrons' responses are plain r²SCAN's. The spectrum is of independent electrons on a finer mesh, with the empty bands raised by HSE06's shift. Tauc's line is fitted where α is 100,000 to 400,000 per cm. The index is at 1550 nm, from that spectrum alone. The index leaves out the defects' absorption, below the Tauc gap or under 0.25 eV in r²SCAN. A nearly gapless cell's index can be a fifth from the others'.", "check_against_measurements": {"summary": "Against measurements on chalcogenide films and glasses, this method's mean error, and its root-mean-square error in a change, were: density 3% low and 4% (32 cases, and 1 with no value); Young's modulus 14% low and 20% (32 cases); index 7% high and 11% (18 cases); dielectric constant κ 4% high and 24% (8 cases, and 2 with no value); Tauc gap 22% low and 29% (27 cases). Over amorphous materials of all sorts, they were 1% high and 2% for 50 bond lengths, and 1% high and 13% for 53 coordination numbers. Between like materials the Tauc gap did no better than predicting no change. There were too few cases to judge dielectric constant κ. No formation energy or thermal conductivity was compared.", "properties": {"density": {"bar": "met", "least_change_taken_as_resolved": "10%"}, "Young's modulus": {"bar": "missed, with an error in a change of 20%, against a bar of 13% and 44% for predicting no change", "least_change_taken_as_resolved": "22%"}, "refractive index": {"bar": "missed, with an error in a change of 11%, against a bar of 3.5% and 22% for predicting no change", "least_change_taken_as_resolved": "13%"}, "mean bond length": {"bar": "missed, with an error in a change of 2.7% among films, against a bar of 2% and 22% for predicting no change", "least_change_taken_as_resolved": "4%"}, "mean coordination number": {"bar": "missed, with an error in a change of 13% (15% among films), against a bar of 10% and 69% for predicting no change", "least_change_taken_as_resolved": "17%"}}, "failed": {"Tauc gap, between like materials": "an error in a change of 29%, against a bar of 9% and 24% for predicting no change"}}, "atoms_in_the_cell": {"Ge": 14, "S": 25, "Sb": 52, "Te": 9}, "density_g_per_cm3": 5.237, "youngs_modulus_gpa": 27.51, "mean_coordination": 2.86, "mean_bond_length_angstrom": 2.681, "formation_energy_ev_per_atom": -0.018, "bulk_modulus_gpa": 21.73, "shear_modulus_gpa": 10.671, "failures": [], "structure_from_the_learned_potential": {"cubic_cell_side_angstrom": 14.277, "positions_angstrom": {"Ge": [[7.026, 0.891, 2.013], [4.602, 2.739, 8.361], [4.922, 8.38, 10.088], [1.875, 0.95, 7.975], [5.452, 5.538, 0.884], [6.848, 0.115, 7.912], [7.744, 4.523, 1.153], [2.393, 10.737, 6.959], [10.487, 13.234, 8.2], [12.597, 2.589, 13.943], [3.103, 13.519, 9.34], [8.238, 3.559, 8.477], [5.493, 10.262, 12.652], [14.156, 0.619, 13.634]], "S": [[8.049, 4.916, 10.224], [9.383, 5.861, 1.912], [8.811, 12.231, 13.511], [8.807, 4.335, 13.475], [6.741, 8.533, 11.617], [8.452, 13.553, 2.538], [7.178, 0.529, 5.647], [10.957, 7.869, 6.71], [4.967, 0.494, 2.73], [6.374, 6.075, 4.097], [1.118, 0.758, 1.294], [11.495, 11.118, 8.106], [8.2, 12.454, 7.99], [3.493, 1.846, 6.626], [6.399, 3.503, 7.199], [10.937, 13.581, 5.867], [8.054, 2.798, 2.63], [0.58, 11.741, 7.793], [6.608, 1.149, 14.042], [4.223, 4.015, 1.999], [9.768, 4.479, 7.152], [12.453, 3.839, 12.085], [8.705, 1.433, 8.943], [10.649, 1.325, 14.185], [10.103, 8.636, 12.9]], "Sb": [[0.44, 8.556, 1.386], [7.703, 10.614, 10.06], [2.299, 13.132, 4.379], [4.873, 1.006, 10.368], [2.509, 1.938, 11.794], [5.956, 6.864, 8.161], [9.772, 1.378, 11.696], [12.067, 5.909, 13.394], [3.391, 9.157, 13.82], [10.454, 10.226, 6.064], [10.845, 9.756, 10.668], [13.334, 6.277, 4.952], [1.327, 13.585, 11.65], [12.446, 12.778, 2.935], [12.419, 1.563, 3.219], [4.838, 11.08, 10.171], [0.834, 12.585, 1.882], [13.259, 8.224, 11.354], [5.234, 3.868, 4.259], [11.609, 2.788, 7.652], [11.291, 13.221, 11.144], [4.336, 11.042, 3.075], [1.476, 6.404, 3.463], [11.981, 13.352, 14.096], [10.94, 10.085, 0.424], [10.006, 7.461, 8.988], [7.533, 13.846, 12.216], [12.88, 10.241, 4.426], [3.002, 5.206, 5.658], [0.223, 13.807, 6.402], [4.323, 7.747, 5.963], [10.405, 1.639, 5.305], [7.602, 8.637, 0.903], [2.39, 8.337, 8.001], [0.601, 6.321, 13.846], [8.14, 12.704, 4.944], [12.372, 4.261, 1.742], [1.871, 10.264, 4.35], [5.873, 10.78, 5.431], [12.041, 8.243, 2.512], [7.858, 8.952, 7.75], [6.789, 11.389, 0.43], [0.989, 3.026, 9.544], [4.864, 8.084, 1.772], [8.814, 6.371, 4.241], [7.133, 3.405, 11.955], [14.061, 4.035, 6.657], [4.182, 12.684, 6.837], [3.83, 1.048, 0.465], [0.96, 4.27, 1.65], [13.84, 8.168, 7.122], [2.94, 7.37, 11.593]], "Te": [[0.505, 2.295, 4.511], [4.769, 4.859, 12.716], [13.42, 6.243, 9.17], [13.358, 0.352, 9.87], [3.558, 12.835, 13.572], [8.311, 9.12, 3.611], [3.207, 4.808, 9.095], [1.399, 9.704, 10.768], [13.521, 10.483, 13.566]]}}, "structure_relaxed_by_dft": {"cubic_cell_side_angstrom": 14.339, "positions_angstrom": {"Ge": [[7.032, 0.866, 1.944], [4.733, 2.737, 8.341], [4.872, 8.391, 10.148], [1.976, 1.026, 7.974], [5.445, 5.488, 0.913], [7.021, 0.173, 7.906], [7.741, 4.487, 1.121], [2.321, 10.778, 6.993], [10.51, 12.992, 8.38], [12.622, 2.568, 14.02], [3.053, 13.59, 9.348], [8.351, 3.561, 8.476], [5.385, 10.36, 12.684], [14.164, 0.56, 13.844]], "S": [[8.103, 4.885, 10.245], [9.329, 5.916, 1.856], [8.758, 12.222, 13.577], [8.783, 4.333, 13.487], [6.694, 8.544, 11.704], [8.476, 13.59, 2.461], [7.299, 0.494, 5.601], [10.941, 7.857, 6.728], [4.994, 0.45, 2.682], [6.379, 6.1, 4.124], [1.168, 0.827, 1.39], [11.589, 10.987, 8.174], [8.297, 12.488, 8.12], [3.621, 1.861, 6.6], [6.555, 3.41, 7.151], [11.31, 13.699, 6.366], [8.054, 2.765, 2.611], [0.569, 11.931, 7.792], [6.597, 1.116, 14.039], [4.237, 3.928, 2.031], [9.856, 4.588, 7.19], [12.606, 3.701, 12.093], [8.926, 1.436, 8.892], [10.656, 1.263, 14.191], [10.066, 8.517, 12.912]], "Sb": [[0.298, 8.714, 1.246], [7.694, 10.511, 10.271], [2.531, 13.25, 4.522], [4.927, 0.948, 10.326], [2.649, 1.939, 11.807], [5.94, 6.853, 8.194], [9.8, 1.318, 11.736], [11.824, 5.836, 13.128], [3.302, 9.222, 13.931], [10.396, 10.215, 6.113], [10.899, 9.737, 10.762], [13.431, 6.326, 4.967], [1.27, 13.705, 11.733], [12.569, 13.066, 3.096], [12.543, 1.791, 3.408], [4.857, 11.082, 10.033], [0.959, 12.719, 2.108], [13.319, 8.132, 11.326], [5.28, 3.881, 4.287], [11.82, 3.042, 7.849], [11.41, 13.355, 10.942], [4.451, 10.985, 3.108], [1.512, 6.594, 3.433], [12.028, 13.326, 0.166], [10.806, 9.96, 0.436], [10.037, 7.444, 9.051], [7.521, 13.853, 12.248], [12.764, 10.204, 4.367], [3.006, 5.289, 5.576], [0.351, 13.98, 6.329], [4.311, 7.824, 6.016], [10.625, 1.664, 5.634], [7.562, 8.711, 0.931], [2.311, 8.347, 8.025], [0.271, 6.468, 13.756], [8.207, 12.733, 4.834], [12.364, 4.362, 1.724], [1.905, 10.377, 4.347], [6.052, 10.723, 5.439], [12.017, 8.183, 2.449], [7.861, 8.942, 7.884], [6.699, 11.444, 0.475], [1.129, 3.12, 9.565], [4.816, 8.1, 1.771], [8.84, 6.328, 4.218], [7.095, 3.392, 11.958], [14.298, 4.159, 6.707], [4.332, 12.517, 7.081], [3.803, 1.066, 0.438], [0.892, 4.493, 1.52], [13.846, 8.271, 7.084], [2.786, 7.531, 11.644]], "Te": [[0.693, 2.456, 4.533], [4.804, 4.94, 12.751], [13.519, 6.263, 9.197], [13.449, 0.566, 9.868], [3.483, 12.877, 13.653], [8.413, 9.14, 3.62], [3.371, 4.841, 9.096], [1.314, 9.904, 10.845], [13.362, 10.604, 13.666]]}}, "run_times": ["melt and quench on a learned NEP in LAMMPS, and an anneal on PET-MAD-S 1.6, 6 runs (100 atoms): 1,363 to 1,459 s each on 4 vCPUs (AMD EPYC).", "r²SCAN+rVV10 relaxation in VASP, 6 runs (100 atoms): 721 to 1,658 s each on 16 vCPUs (AMD EPYC, Intel Xeon).", "r²SCAN response to a field in VASP, with no result, 3 runs: 110 to 7,072 s each on 16 vCPUs (AMD EPYC).", "r²SCAN+rVV10 elastic constants in VASP, 6 runs (100 atoms): 1,042 to 1,603 s each on 16 vCPUs (AMD EPYC).", "HSE06 levels in VASP, 4 runs (100 atoms): 162 to 249 s each on 16 vCPUs (AMD EPYC).", "r²SCAN optical spectrum in VASP, 4 runs (100 atoms): 510 to 1,048 s each on 16 vCPUs (AMD EPYC, Intel Xeon).", "r²SCAN response to a field in VASP (100 atoms): 3,343 s on 16 vCPUs (AMD EPYC).", "r²SCAN+rVV10 force constants in VASP (100 atoms): 749 s on 16 vCPUs (AMD EPYC)."]}